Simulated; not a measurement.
{"formula": "Zr4CSb2N", "space_group": "P-3m1", "property": "plasma frequency and Fermi velocity", "method": {"name": "r²SCAN", "program": "The DFT code and BoltzTraP2 26.3.1", "known_error": "In our tests on 28 metals, its plasma frequencies missed the measured ones by 13% in the median and were mostly too high, most of all in the magnets Fe and FeSn, at 1.7 and 2.6 times the measured."}, "notes": ["BoltzTraP2 interpolated the bands from 180 irreducible k-points. The sums over the Fermi surface are at 300 K, without spin–orbit coupling. The plasma frequency is Drude's, unscreened. All electrons are taken to have one mean free path λ, which isn't calculated. Correlations that make electrons heavier are left out."], "structure": {"cell": {"a": 3.478, "c": 13.565}, "sites": [["Zr", "2d", "1/3", "2/3", 0.0897], ["Zr", "2d", "1/3", "2/3", 0.4155], ["C", "1a", 0, 0, 0], ["Sb", "2d", "1/3", "2/3", 0.7458], ["N", "1b", 0, 0, 0.5]], "relaxed_in": "r²SCAN", "starting_structure": "a calculated one from the Open Quantum Materials Database"}, "values": {"plasma_frequency_eV": 3.78, "rms_fermi_velocity_1e5_m_per_s": 4.6, "resistivity_times_mean_free_path_1e-16_ohm_m2": 17.6, "lowest_plasma_frequency_eV": 3.2, "highest_plasma_frequency_eV": 4.03, "resistivity_times_mean_free_path_along_best_axis_1e-16_ohm_m2": 14.9, "resistivity_times_mean_free_path_along_worst_axis_1e-16_ohm_m2": 27.7}, "ground_state": {"method": "r²SCAN", "program": "dft", "energy_above_hull_meV_per_atom": 98, "magnetic_order": "none"}, "notes_on_the_results": {"notes": ["The plasma frequency is 4.03 eV in the ab plane and 3.20 along c, with a root mean square of 3.78. On their own k-mesh, these sums have 0.46 states per eV and atom at the Fermi level.", "The resistivity times λ is 14.9 × 10⁻¹⁶ Ω m² in the ab plane and 27.7 along c, with a harmonic mean of 17.6."]}, "run_times": {"this_property": ["r²SCAN single point with band energies (8 atoms, 363 k-points, bands at 77 k-points): 14 s on 4 vCPUs (AMD EPYC).", "r²SCAN single point with band energies, 2 runs (8 atoms, 363 k-points): 6 s (bands at 180 k-points) and 7 s (bands at 320 k-points) on 16 vCPUs (AMD EPYC).", "BoltzTraP2, band interpolation and Boltzmann transport, 2 runs (8 atoms, 8 bands): 5 s (77 irreducible k-points) and 5 s (180 irreducible k-points) on 4 vCPUs (AMD EPYC).", "Together these used 5.1 vCPU-minutes."]}}